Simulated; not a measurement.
{"formula": "Rb2CuCl4", "space_group": "Cmce", "property": "relaxed structure and ground state", "method": {"name": "r²SCAN", "program": "VASP 6.6.1", "in_general": "The crystal is relaxed with density functional theory in VASP, a plane-wave PAW code, using r²SCAN, a meta-GGA functional, with spin. DFT starts from a learned potential's guess (PET-MAD or PET-OMat) where that lies near the starting structure, and from the starting structure too where the guess goes far. A few collinear magnetic orders are tried wherever a moment survives, and the relaxation keeps the starting symmetry unless such an order lowers it. All this is at 0 K, for perfectly ordered crystals, without zero-point energy, spin–orbit coupling, a Hubbard U or long-range dispersion forces. VASP gives the energies, forces and stresses, and our own optimiser moves the atoms and the cell, with the stress corrected for the finite cutoff."}, "structure": {"cell": {"a": 15.664, "b": 7.146, "c": 7.149}, "sites": [["Rb", "8d", 0.3612, 0, 0], ["Cu", "4a", 0, 0, 0], ["Cl", "8d", 0.1506, 0, 0], ["Cl", "8f", 0, 0.2249, 0.2248]], "relaxed_in": "r²SCAN", "starting_structure": "a measured one from the Crystallography Open Database", "before_relaxation": {"space_group": "Cmce", "cell": {"a": 15.534, "b": 7.197, "c": 7.187}, "sites": [["Rb", "8d", 0.3584, 0, 0], ["Cu", "4a", 0, 0, 0], ["Cl", "8d", 0.1496, 0, 0], ["Cl", "8f", 0, 0.234, 0.232]]}}, "values": {"volume_Å3_per_atom": 28.58, "density_g_per_cm3": 3.12, "formation_energy_eV_per_atom": -1.63, "cohesive_energy_eV_per_atom": 3.13, "band_gap_eV": 0.82, "least_direct_gap_eV": 1.32, "magnetic_order": "ferromagnetic", "net_spin_moment_μB_per_formula_unit": 1.0, "largest_atomic_spin_moment_μB": 0.58}, "measured": ["Measured at an unlisted temperature: a = 15.534 Å, b = 7.197 Å and c = 7.187 Å (Witteveen et al., Materials Research Bulletin 9, 345, 1974; COD 1528214). The relaxed volume is 0.4% smaller. In the measured cell, the relaxed fractional coordinates put every atom within 0.09 Å of its measured place."], "notes_on_the_results": {"notes": ["Relaxed Rb₂CuCl₄: space group Cmce, 14 atoms in the primitive cell, 28.58 Å³ per atom, 3.12 g/cm³", "Neighbours: Rb has 9 Cl (1 at 3.30, 4 at 3.34 and 4 at 3.58 Å). Cu has 6 Cl (2 at 2.27, 2 at 2.36 and 2 at 2.78 Å) [CuCl₆ octahedron, uneven bonds]. Cl1 has 1 Cu at 2.36 Å and 5 Rb (1 at 3.30 and 4 at 3.58 Å). Cl2 has 2 Cu at 2.27 and 2.78 Å (180° apart) and 4 Rb at 3.34 Å.", "Formation energy: −1.630 eV per atom, from bcc Rb (space group Im-3m), fcc Cu (space group Fm-3m) and Cl₂ molecules.", "Magnetism: undecided, since the lowest states are too close to rank with confidence. One has opposed spins and no net moment, and the results here are for another, which is ferromagnetic, with a net moment of 1.00 μB per formula unit (μ₀M = 0.058 T). The pairs that Cl bridges at over 140° are Cu–Cl–Cu at 5.05 Å (180°). The moments within atomic spheres, whose radii are about 0.4 of each atom's shortest bond and so grow with it, are Cu 0.58, Cl1 0.09, Cl2 0.08 μB.", "No state is clearly lower than this one, of those found from ten collinear starts. On the structure relaxed from parallel spins, rougher runs with fewer k-points give the states these energies in meV per Cu, by the share of Cu–Cu pairs that are opposed: none at 5.05 Å and all at 8.61 Å, −0.9; parallel, 0; 1/4 at 5.05 Å and 3/4 at 8.61 Å, +4.3; half at 5.05 Å and all at 8.61 Å, +7.4; all at 5.05 Å and all at 8.61 Å, +21. With the full k-points, and relaxed only where that promised a gain, the best other state lies 0.2 meV per Cu lower. That is within these runs' error, and here parallel spins are shown. In the rougher runs, an opposed order at +7.4 meV per Cu has a gap in r²SCAN that is 0.21 eV wider than parallel spins'. The list leaves out further states, from +7.4 up.", "Band gap (r²SCAN): 0.82 eV, from the top of the valence bands at the zone-boundary point k = (1, 0, 0) in the majority spin to the bottom of the conduction bands at a point near k = (0, 0.53, 0) in the other. The least direct gap within one spin is 1.32 eV, at a point near k = (1, 0.39, 0). Here k is in the reciprocal axes of the conventional cell."]}, "run_times": {"this_calculation": ["VASP, r²SCAN single point, 7 runs (14 atoms, light settings): from 2.9 min (36 k-points) to 10 min (4×4×4 k-mesh, spin-polarised) on 4 vCPUs (AMD EPYC), summing to 44 min.", "VASP, r²SCAN single point, 11 runs (spin-polarised): from 4.8 min (14 atoms, 72 k-points) to 50 min (56 atoms, 16 k-points, light settings) on 16 vCPUs, summing to 2.2 h.", "The learned potential PET-OMat, finite-difference Hessian to precondition DFT's relaxation (14 atoms): 11 s on 4 vCPUs (AMD EPYC).", "VASP, r²SCAN relaxation (14 atoms, 36 k-points, spin-polarised, 7 steps): 19 min on 16 vCPUs (Intel Xeon).", "VASP, r²SCAN single point with band energies (14 atoms, 72 k-points, bands at 118 k-points, spin-polarised): 18 min on 16 vCPUs (AMD EPYC).", "Together these used 48 vCPU-hours."]}}